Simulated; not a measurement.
{"formula": "Sr3In2P4", "space_group": "Pnnm", "property": "band gap", "method": {"name": "HSE06, without phonons or spin–orbit coupling, but for the values that name the coupling", "program": "dft", "known_error": "In our tests on 150 semiconductors to which it gave 1 to 4 eV, HSE06 missed the measured gap by 0.3 eV on average, and was up to about 1 eV too narrow in ionic ones."}, "caution": "The crystal's structure or ground state is in some doubt; see the notes after the results.", "structure": {"cell": {"a": 6.849, "b": 16.289, "c": 4.297}, "sites": [["Sr", "2a", 0, 0, 0], ["Sr", "4g", 0.2883, 0.1985, 0], ["In", "4g", 0.1341, 0.4146, 0], ["P", "4g", 0.2388, 0.5676, 0], ["P", "4g", 0.2453, 0.8339, 0]], "relaxed_in": "r²SCAN+rVV10", "starting_structure": "a calculated one from the Materials Project"}, "values": {"band_gap_eV": 1.33, "gap_type": "direct", "valence_top_at": "Γ", "conduction_bottom_at": "Γ", "least_direct_gap_eV": 1.33, "band_gap_with_spin_orbit_eV": 1.32}, "ground_state": {"method": "r²SCAN+rVV10", "program": "dft", "energy_above_hull_meV_per_atom": 0, "band_gap_eV": 0.98, "magnetic_order": "none"}, "notes_on_the_results": {"notes": ["The gap with spin–orbit coupling is HSE06's, less the 0.01 eV that the coupling takes from the gap in r²SCAN on this structure.", "The remaining notes are on the crystal's structure and ground state.", "Learned potentials relaxed some other structures of this formula and put them higher, and DFT didn't calculate them, so one may still be lower."]}, "run_times": {"this_property": ["HSE06 single point with band energies (18 atoms, 30 k-points, bands at 1 k-point): 26 s on 32 vCPUs (AMD EPYC).", "r²SCAN single point, 2 runs (18 atoms): 14 s (24 k-points) and 25 s (84 k-points) on 4 vCPUs (AMD EPYC).", "r²SCAN single point with band energies (18 atoms, 24 k-points, bands at 44 k-points): 10 s on 16 vCPUs (AMD EPYC).", "r²SCAN single point with band energies (18 atoms, 24 k-points, bands at 4 k-points): 10 s on 4 vCPUs (AMD EPYC).", "r²SCAN+SOC single point with band energies (18 atoms, 24 k-points, with a search for the band edges over many further k-points): 18 s on 16 vCPUs (AMD EPYC).", "Together these used 25 vCPU-minutes.", "Of these, the runs added for a study of the band edges with spin–orbit coupling (methods run: r²SCAN, r²SCAN+SOC) used 11 vCPU-minutes.", "A calculation may also rest on runs that weren't added for it."]}}